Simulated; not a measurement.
{"formula": "TiV2Sb", "space_group": "Ama2", "property": "magnetic ground state among collinear orders", "method": {"name": "r²SCAN", "program": "dft", "known_error": "On metals of V to Ni other than oxides and halides in our tests, it told rightly whether a magnet has a net moment or is an antiferromagnet in 82 of 96, made strong magnets' net moments 14% too large on average, and gave moments to 13 of 22 that have no magnetic order. Its competing phases and elements may have used any of our builds. Put on one zero, their energies agreed within 0.13 meV per atom in nine of ten, but about one magnetic run in fifty ended in another state."}, "notes": ["The moments are spins alone, and a site's is that within a sphere whose radius is about 0.4 of its atom's shortest bond.", "A label such as V1 counts that element's sites, in the structure's order.", "Plain r²SCAN's moments in the antiferromagnetic metals that we tested were about right where the measured ones are large, but 1 to 2 μB too high where those are about 2 μB or less. Plain r²SCAN also gives moments, small or large, to many metals that have no magnetic order."], "caution": "Some of these results are doubtful; see the notes after them.", "structure": {"cell": {"a": 5.025, "b": 7.093, "c": 7.12}, "sites": [["Ti", "4b", 0.25, 0.1275, 0], ["V", "4a", 0, 0, 0.3767], ["V", "4b", 0.25, 0.3766, 0.2524], ["Sb", "4b", 0.25, 0.2476, 0.6257]], "relaxed_in": "r²SCAN", "starting_structure": "a calculated one from the Open Quantum Materials Database"}, "values": {"magnetic_order": "antiferromagnetic", "kind_of_order_is_decided_in_this_method": true, "net_moment_μB_per_formula_unit": 0.0, "site_moments_μB": {"V1": [1.27, -1.27]}, "list_of_orders": [{"order": "the ground state's order (spins opposed in all of the V1–V1 pairs at 2.52 Å)", "energy_meV_per_magnetic_atom": -30}, {"order": "spins opposed in all of the V1–V1 pairs at 2.52 Å, half of the V1–V2 pairs at 3.05 Å, half at 3.07 Å and none of the V2–V2 pairs at 3.09 Å", "energy_meV_per_magnetic_atom": -7.4}, {"order": "spins opposed in all of the V1–V1 pairs at 2.52 Å, half of the V1–V2 pairs at 3.05 Å, half at 3.07 Å and all of the V2–V2 pairs at 3.09 Å", "energy_meV_per_magnetic_atom": -6.3}, {"order": "spins opposed in none of the V1–V1 pairs at 2.52 Å, all of the V1–V2 pairs at 3.05 Å, all at 3.07 Å and none of the V2–V2 pairs at 3.09 Å (0.5 μB on V)", "energy_meV_per_magnetic_atom": 0}]}, "ground_state": {"method": "r²SCAN", "program": "dft", "energy_above_hull_meV_per_atom": 43}, "notes_on_the_results": {"notes": ["By their coarse meshes of k-points, the list's energies can be several meV off.", "Spins are opposed in all of the V1–V1 pairs at 2.51 Å. The spins form alternating (110) layers, 2.1 Å apart.", "This is the lowest state found from 13 collinear starts. The list's distances and energies, per magnetic atom, are from rougher runs with fewer k-points, on the structure relaxed from parallel spins. With the two compared states relaxed and with the full k-points, this state lies 37 meV per magnetic atom below the state that parallel spins led to. Some spins of a parallel start turned over by themselves, so there is no relaxed parallel state to compare with. The list leaves out further states, from −0.1 up. The atoms that count as magnetic here are half of the V.", "Its bands and formation energy have no values with spin–orbit coupling, since the further runs for that didn't find the crystal's magnetic state again.", "The sizes of their spin moments in μB with the coupling, and in brackets without it, are: V 0.00 to 1.28 (0.36 to 1.30), net 0.00 (0.31) per formula unit."]}}